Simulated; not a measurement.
{"formula": "CuAu3Al2", "space_group": "Imma", "property": "plasma frequency and Fermi velocity", "method": {"name": "r²SCAN", "program": "The DFT code and BoltzTraP2 26.3.1", "known_error": "In our tests on 28 metals, its plasma frequencies missed the measured ones by 13% in the median and were mostly too high, most of all in the magnets Fe and FeSn, at 1.7 and 2.6 times the measured."}, "notes": ["BoltzTraP2 interpolated the bands from 9786 irreducible k-points. The sums over the Fermi surface are at 300 K, without spin–orbit coupling. The plasma frequency is Drude's, unscreened. All electrons are taken to have one mean free path λ, which isn't calculated. Correlations that make electrons heavier are left out."], "structure": {"cell": {"a": 4.465, "b": 6.173, "c": 13.441}, "sites": [["Cu", "4e", 0, 0.25, 0.1693], ["Au", "4a", 0, 0, 0], ["Au", "8h", 0, 0.0045, 0.6657], ["Al", "4e", 0, 0.25, 0.4958], ["Al", "4e", 0, 0.25, 0.8332]], "relaxed_in": "r²SCAN", "starting_structure": "a calculated one from the Alexandria database"}, "values": {"plasma_frequency_eV": 7.57, "rms_fermi_velocity_1e5_m_per_s": 12.2, "resistivity_times_mean_free_path_1e-16_ohm_m2": 10.8, "lowest_plasma_frequency_eV": 7.26, "highest_plasma_frequency_eV": 7.95, "resistivity_times_mean_free_path_along_best_axis_1e-16_ohm_m2": 9.57, "resistivity_times_mean_free_path_along_worst_axis_1e-16_ohm_m2": 12.0}, "ground_state": {"method": "r²SCAN", "program": "dft", "energy_above_hull_meV_per_atom": 57, "magnetic_order": "none"}, "notes_on_the_results": {"notes": ["The plasma frequency is 7.95 eV along a, 7.49 along b and 7.26 along c, with a root mean square of 7.57. On their own k-mesh, these sums have 0.23 states per eV and atom at the Fermi level.", "The resistivity times λ is 9.57 × 10⁻¹⁶ Ω m² along a, 11.0 along b and 12.0 along c, with a harmonic mean of 10.8."]}, "run_times": {"this_property": ["r²SCAN single point with band energies, 24 runs (12 atoms, 243 k-points): from 10 s (bands at 77 k-points) to 53 s (bands at 827 k-points) on 16 vCPUs (Intel Xeon), summing to 12 min.", "BoltzTraP2, band interpolation and Boltzmann transport, 4 runs (12 atoms, 9 bands): from 13 s (192 irreducible k-points) to 20 s (1,268 irreducible k-points) on 4 vCPUs (Intel Xeon), summing to 66 s.", "BoltzTraP2, band interpolation and Boltzmann transport, 2 runs (12 atoms, 9 bands): 56 s (3,306 irreducible k-points) and 5.8 min (9,786 irreducible k-points) on 32 vCPUs (AMD EPYC).", "Together these used 6.9 vCPU-hours."]}}